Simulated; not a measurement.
{"formula": "K3NbO(PO4)2", "space_group": "P2_1/c", "property": "electric field gradients and quadrupole couplings", "method": {"name": "r²SCAN", "program": "dft", "known_error": "In our tests on 74 crystals, 83 quadrupole couplings of various elements lay typically 10% from the measured ones, and within 25% four times in five, though small ones can be far off."}, "notes": ["The gradients are for atoms at rest. Vzz is the tensor's principal value of largest size. A coupling is the size of eQVzz/h, for the isotope's tabulated quadrupole moment Q (Stone, IAEA, INDC(NDS)-0833, 2021). A site's number counts its element's sites in the structure's order.", "The remaining notes are on the crystal's structure and ground state.", "In a wide-gap oxide of Ti, V, Nb, Ta, Mo or W, the gap in r²SCAN is typically 0 to 15% below the measured edge of absorption, by our tests."], "structure": {"cell": {"a": 5.215, "b": 17.612, "c": 9.772, "beta": 89.98}, "sites": [["K", "4e", 0.2418, 0.1374, 0.0742], ["K", "4e", 0.2484, 0.0733, 0.4564], ["K", "4e", 0.2521, 0.7037, 0.0418], ["Nb", "4e", 0.2315, 0.5897, 0.6861], ["P", "4e", 0.2574, 0.2123, 0.7629], ["P", "4e", 0.2681, 0.5386, 0.3307], ["O", "4e", 0.0049, 0.18, 0.8314], ["O", "4e", 0.0718, 0.0261, 0.8611], ["O", "4e", 0.2198, 0.5804, 0.8641], ["O", "4e", 0.2245, 0.571, 0.1901], ["O", "4e", 0.2525, 0.5969, 0.4472], ["O", "4e", 0.252, 0.2009, 0.6103], ["O", "4e", 0.2917, 0.2069, 0.3096], ["O", "4e", 0.4604, 0.4989, 0.66], ["O", "4e", 0.4766, 0.162, 0.8299]], "relaxed_in": "r²SCAN", "starting_structure": "a calculated one from the Materials Project"}, "values": {"sites": {"K1": {"Vzz_1e21_V_per_m2": 1.72, "asymmetry": 0.61, "isotope": "39K", "quadrupole_coupling_size_MHz": 2.51, "highest_NQR_line_MHz": 1.33}, "K2": {"Vzz_1e21_V_per_m2": -1.91, "asymmetry": 0.18, "isotope": "39K", "quadrupole_coupling_size_MHz": 2.79, "highest_NQR_line_MHz": 1.4}, "K3": {"Vzz_1e21_V_per_m2": 1.41, "asymmetry": 0.08, "isotope": "39K", "quadrupole_coupling_size_MHz": 2.05, "highest_NQR_line_MHz": 1.03}, "Nb": {"Vzz_1e21_V_per_m2": 1.58, "asymmetry": 0.65, "Vzz_axis": "at 87° to its shortest bond (to O)", "isotope": "93Nb", "quadrupole_coupling_size_MHz": 12.2, "highest_NQR_line_MHz": 1.97}, "P1": {"Vzz_1e21_V_per_m2": -5.34, "asymmetry": 0.73}, "P2": {"Vzz_1e21_V_per_m2": -4.01, "asymmetry": 0.55}, "O1": {"Vzz_1e21_V_per_m2": 9.29, "asymmetry": 0.06, "isotope": "17O", "quadrupole_coupling_size_MHz": 5.75, "highest_NQR_line_MHz": 1.72}, "O2": {"Vzz_1e21_V_per_m2": 9.59, "asymmetry": 0.26, "isotope": "17O", "quadrupole_coupling_size_MHz": 5.94, "highest_NQR_line_MHz": 1.76}, "O3": {"Vzz_1e21_V_per_m2": -3.64, "asymmetry": 0.2, "isotope": "17O", "quadrupole_coupling_size_MHz": 2.25, "highest_NQR_line_MHz": 0.671}, "O4": {"Vzz_1e21_V_per_m2": 7.63, "asymmetry": 0.12, "isotope": "17O", "quadrupole_coupling_size_MHz": 4.73, "highest_NQR_line_MHz": 1.41}, "O5": {"Vzz_1e21_V_per_m2": 9.22, "asymmetry": 0.09, "isotope": "17O", "quadrupole_coupling_size_MHz": 5.71, "highest_NQR_line_MHz": 1.71}, "O6": {"Vzz_1e21_V_per_m2": 7.13, "asymmetry": 0.19, "isotope": "17O", "quadrupole_coupling_size_MHz": 4.42, "highest_NQR_line_MHz": 1.32}, "O7": {"Vzz_1e21_V_per_m2": 7.97, "asymmetry": 0.29, "isotope": "17O", "quadrupole_coupling_size_MHz": 4.93, "highest_NQR_line_MHz": 1.46}, "O8": {"Vzz_1e21_V_per_m2": 9.61, "asymmetry": 0.33, "isotope": "17O", "quadrupole_coupling_size_MHz": 5.95, "highest_NQR_line_MHz": 1.75}, "O9": {"Vzz_1e21_V_per_m2": 9.28, "asymmetry": 0.19, "isotope": "17O", "quadrupole_coupling_size_MHz": 5.74, "highest_NQR_line_MHz": 1.71}}}, "ground_state": {"method": "r²SCAN", "program": "dft", "energy_above_hull_meV_per_atom": 0, "magnetic_order": "none"}, "notes_on_the_results": {"notes": ["By Löwdin's projections, Nb's d orbitals hold 3.01 electrons, and dxy + dx²−y² − (dxz + dyz)/2 − dz² is +0.12, with z along the axis of Vzz. These counts move charge from anions to cations, so they compare only between sites with like neighbours, and to about 0.03 electron. A positive imbalance makes Vzz more positive, but uneven p orbitals, which aren't counted, often outweigh it."]}, "run_times": {"this_property": ["r²SCAN single point with electric field gradients (60 atoms, 48 k-points): 47 s on 16 vCPUs (AMD EPYC).", "r²SCAN single point (60 atoms, 48 k-points): 53 s on 16 vCPUs (AMD EPYC).", "Together these used 27 vCPU-minutes."]}}